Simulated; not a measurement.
{"material": "amorphous Al₇₅Mg₂₅ oxynitride with 10% N", "nominal_atomic_percent": {"Al": 32.47, "Mg": 10.82, "N": 5.67, "O": 51.03}, "how_its_cells_were_made": "The learned potential PET-MAD-S 1.6 cooled 6 melts of about 97 atoms (starting temperature 3100 to 3600 K) at 69 to 80 K/ps, with its pressure corrected to DFT's, to 45% of their starting temperature, and then to 300 K in a few ps. VASP, in r²SCAN+rVV10 without spin, then relaxed each glass's atoms and volume at 0 K. Springs kept the hot anions from pairing. So fast a quench leaves more disorder than a real glass has, and the composition may really crystallise or unmix.", "cell": "Number 4 of 6. One cell's values scatter about the glass's.", "atoms_in_the_cell": {"Al": 31, "Mg": 10, "N": 5, "O": 49}, "structure": {"method": "A learned potential's quench, last relaxed in r²SCAN+rVV10 by our DFT code.", "cubic_cell_side_angstrom": 10.159, "positions_angstrom": {"Al": [[1.56, 5.97, 7.6], [10.0, 5.29, 4.46], [9.15, 6.47, 9.46], [9.75, 1.74, 5.3], [4.65, 4.71, 0.96], [3.58, 9.26, 4.23], [6.37, 8.06, 3.44], [1.6, 3.77, 5.98], [9.94, 4.26, 10.12], [8.22, 1.87, 10.04], [1.37, 10.04, 2.7], [0.94, 1.33, 8.16], [3.56, 3.15, 8.37], [7.58, 8.45, 0.56], [2.97, 4.95, 3.69], [8.89, 8.29, 3.13], [6.77, 3.12, 2.76], [7.77, 5.57, 1.97], [6.65, 2.28, 7.33], [7.74, 9.79, 5.78], [2.59, 8.56, 7.26], [4.34, 1.38, 1.95], [6.87, 7.61, 8.04], [7.94, 3.68, 5.01], [2.0, 2.32, 0.77], [5.79, 5.19, 8.63], [4.23, 7.52, 9.28], [4.82, 6.83, 5.77], [6.13, 0.24, 9.91], [8.04, 6.94, 5.53], [4.63, 0.46, 6.83]], "Mg": [[9.73, 2.89, 2.79], [9.9, 9.84, 0.36], [7.61, 0.72, 2.72], [4.77, 3.82, 5.65], [9.83, 8.96, 7.42], [8.57, 4.43, 7.65], [2.45, 1.59, 4.55], [1.42, 7.27, 4.85], [2.93, 9.98, 9.78], [3.29, 7.47, 2.09]], "N": [[0.23, 5.4, 8.7], [7.5, 7.4, 2.08], [7.61, 9.29, 4.02], [7.68, 0.07, 0.75], [7.96, 8.23, 6.81]], "O": [[1.57, 0.6, 1.02], [3.56, 8.07, 5.69], [9.35, 0.26, 6.16], [4.66, 3.92, 9.47], [8.61, 3.45, 9.34], [4.03, 5.53, 5.0], [3.52, 0.34, 5.52], [9.7, 1.12, 9.22], [6.21, 8.56, 9.43], [4.72, 8.41, 3.19], [4.57, 0.61, 0.39], [0.68, 3.35, 1.15], [6.28, 3.66, 4.43], [1.52, 9.81, 8.2], [10.05, 9.14, 2.18], [5.84, 1.65, 2.69], [6.22, 4.08, 7.31], [1.03, 5.46, 5.96], [8.57, 4.68, 3.32], [9.09, 5.58, 0.83], [8.14, 2.51, 1.62], [1.06, 7.82, 6.7], [9.45, 7.12, 4.37], [6.36, 0.61, 6.45], [5.38, 6.74, 7.5], [3.5, 2.89, 1.52], [6.76, 1.57, 8.94], [9.05, 8.18, 9.65], [3.29, 8.25, 0.38], [1.37, 5.69, 3.53], [6.3, 4.53, 1.72], [4.08, 9.42, 8.03], [0.7, 1.15, 3.81], [8.35, 2.07, 4.1], [1.08, 2.11, 6.57], [2.86, 3.42, 4.68], [8.24, 2.74, 6.55], [3.21, 0.54, 3.03], [2.28, 2.16, 9.14], [0.12, 3.5, 4.78], [5.1, 6.17, 10.03], [2.08, 8.56, 3.51], [7.51, 6.08, 8.74], [3.68, 5.52, 2.18], [4.54, 2.19, 7.23], [6.36, 6.95, 4.86], [2.67, 4.29, 7.39], [8.48, 5.26, 5.81], [2.89, 7.03, 8.2]]}}, "density": {"method": "The volume that VASP's r²SCAN+rVV10 gave after the learned potential's quench.", "known_error": "It was 4% from the measured density (root mean square) in 45 oxide glasses and dense films.", "g_per_cm3": 3.06}, "thermal_conductivity": {"method": "Calculated by the harmonic theory of Allen and Feldman, in r²SCAN+rVV10 without spin, by our plane-wave PAW DFT code. That relaxed the cell's atoms again at its volume, to 0.003 eV/Å, and found its force constants by perturbation theory, at 500 eV and Γ. They were interpolated to 4×4×4 wavevectors, with the long-ranged forces of the Born charges. A mode's diffusivity sums its couplings to the others by the heat flux, and we gave that sum's delta function a Gaussian's standard deviation of 1.6 meV, which is four spacings of the lower half of the modes. The modes have Bose–Einstein statistics, and the structure is frozen at every temperature. Anharmonicity, the long free paths of sound waves, any electrons' heat and a film's interfaces are left out.", "known_error": "It usually reads low, and it failed its check on films. For about 55 bulk oxide glasses at room temperature, it gave a median 0.8 of the measured value, and 0.65 to 1.1 for eight in ten. About a quarter of those were measured as diffusivities, which we multiplied by our own heat capacities. For 19 oxide and nitride films the median was 0.8 too, but that range was 0.5 to 1.6, and it predicted the changes between one laboratory's films no better than assuming none. In–Zn and In–Ga–Zn oxides read 0.45 to 0.75, and no oxide of Hf or Zr could be checked. Other temperatures are nearly unchecked, and the cold values can be much lower still, as Si₃N₄'s was at 100 K.", "at_300_k_w_per_m_k": 1.51, "along_x_y_and_z_at_300_k_w_per_m_k": [1.47, 1.55, 1.51], "by_temperature_w_per_m_k": {"100 K": 0.586, "150 K": 0.928, "200 K": 1.19, "250 K": 1.37, "300 K": 1.51, "400 K": 1.68, "500 K": 1.78, "600 K": 1.84}}, "dielectric_response": {"method": "Perturbation theory in r²SCAN+rVV10 by our DFT code, on a shifted 2×2×2 mesh, with the ions' part from the harmonic modes at Γ. One soft mode can dominate that part in a cell.", "known_error": "These weren't themselves checked against measurements. In 356 oxide cells both constants were a median 2% above those of a method in VASP, whose static constant erred by about 25% against measured oxides. That one was 1.6 to 1.8 times too high for five of nine films with much La or Zr, and only 0.4 to 0.6 of the four highest measured constants, those of Nb₂O₅, SrTa₂O₆, LaLuO₃ and a bismuth borate.", "electronic_dielectric_constant": 2.91, "static_dielectric_constant": 9.84, "mean_born_charges_e": {"Al": 2.67, "Mg": 2.0, "N": -2.12, "O": -1.88}}, "run_times": ["r²SCAN+rVV10 relaxation, perturbation theory with a field and Allen–Feldman sums in our DFT code (95 atoms): 259 s on 16 vCPUs (AMD EPYC)."]}